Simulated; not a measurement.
{"formula": "Cs3CrBr6", "space_group": "P2_1/c", "property": "refractive index and optical absorption", "method": {"name": "r²SCAN+U+rVV10 by independent particles, moved to HSE06's gap, without excitons, local fields, phonons or spin–orbit coupling", "program": "dft", "known_error": "We have no test on magnets, and in our tests on 54 other crystals with direct gaps over 1.2 eV, it missed the refractive index measured below the gap by 3% on average."}, "notes": ["In a magnet one shift for all transitions is crude, and those within an ion's own shell, which colour many such crystals, are missing.", "The onsets share the error of HSE06's gap. In our tests on 44 magnetic insulators of 3d metals, HSE06 missed the measured gap, mostly an edge of absorption, by 0.7 eV on average, and was usually too wide.", "Coordinates of k are in the reciprocal axes of the conventional cell.", "The remaining notes are on the crystal's structure and ground state.", "In our tests on five chlorides and bromides, the gap in r²SCAN with a U was up to 1.5 eV too narrow.", "r²SCAN+U+rVV10 can choose the wrong magnetic order, or give one to a crystal that really has none."], "caution": "The crystal's structure or ground state is in some doubt; see the notes after the results.", "values": {"refractive_index_at_long_wavelengths": 1.78, "electronic_permittivity": 3.17, "refractive_index_at_589_nm": 1.83, "refractive_index_at_589_nm_by_polarisation": {"at 15° from a": 1.83, "at 19° from c": 1.84, "along b": 1.84}, "birefringence_at_long_wavelengths": 0.01, "birefringence_at_589_nm": 0.012, "abbe_number": 18, "onset_of_direct_absorption_at_1_per_μm_eV": 3.43, "onset_above_band_gap_eV": 0.13, "onset_of_direct_absorption_at_10_per_μm_eV": 3.68, "direct_absorption_at_589_nm_per_μm": 0, "efficiency_of_an_ideal_solar_cell_0.5_μm_thick_by_direct_absorption_percent": 1.5}, "structure": {"cell": {"a": 7.781, "b": 8.489, "c": 14.015, "beta": 123.82}, "sites": [["Cs", "2a", 0, 0, 0], ["Cs", "4e", 0.2817, 0.0691, 0.7542], ["Cr", "2d", 0.5, 0, 0.5], ["Br", "4e", 0.2217, 0.0164, 0.2882], ["Br", "4e", 0.2548, 0.6525, 0.0301], ["Br", "4e", 0.3816, 0.2423, 0.0362]], "relaxed_in": "r²SCAN+U+rVV10 (U = 1 eV on Cr)", "starting_structure": "a calculated one from the Alexandria database"}, "ground_state": {"method": "r²SCAN+U+rVV10", "program": "dft", "energy_above_hull_meV_per_atom": 56, "magnetic_order": "antiferromagnetic", "kind_of_order_is_decided_in_this_method": false}, "notes_on_the_results": {"notes": ["Every transition is moved up by 0.91 eV, which makes the least direct gap 3.36 eV, as in HSE06. The band gap in HSE06 is 3.30 eV, and without phonons nothing is absorbed between the two.", "The transition across r²SCAN+U+rVV10's least direct gap, at a point near k = (0.3, 0.33, −0.3), is forbidden or nearly so: its Kane energy 2|p|²/m is under 0.01 eV. The first transition at that point whose mean Kane energy is 1 eV or more lies 1.95 eV higher.", "The polarisations' onsets lie close together: their spread, from where one reaches 1 per μm to where all do, is 0.08 eV.", "Up to 10 eV, the mean ε₂, smoothed by 0.1 eV, has peaks of 1.9 at 3.8 eV, 5.3 at 5.5 eV, 2.5 at 7.1 eV and 3.0 at 8.3 eV.", "The remaining notes are on the crystal's structure and ground state.", "The magnetic order is undecided, since the lowest states are too close to rank with confidence. The spins lie 7.8 Å or more apart and hardly couple, so they would be paramagnetic at all but the lowest temperatures."]}, "run_times": {"this_property": ["HSE06 single point with band energies (20 atoms, 12 k-points, bands at 8 k-points, spin-polarised): 69 s on 32 vCPUs (Intel Xeon).", "r²SCAN+U+rVV10 single point with independent-particle optics (20 atoms, 60 k-points, 222 bands, k·p interpolation between the k-points, spin-polarised): 1.9 min on 16 vCPUs (AMD EPYC).", "r²SCAN+U+rVV10 single point with independent-particle optics (20 atoms, 60 k-points, 1 k-point for the optics, 53 empty bands, spin-polarised): 1.9 min on 16 vCPUs (AMD EPYC).", "Together these used 97 vCPU-minutes."]}}